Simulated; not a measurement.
{"property": "adsorption energy", "adsorbate": "W(CO)6", "adsorbate_name": "hexacarbonyltungsten", "adsorbate_formula": "C6O6W", "surface": "bare RuAl(110)", "series": ["Adsorption of the metal carbonyls on bare RuAl(110), changing the metal", "Adsorption of compounds of W on bare RuAl(110), changing the ligands", "Adsorption of W(CO)6 on bare silicides and aluminides, changing the compound"], "definition": "The energy of the slab with one adsorbate, less those of the relaxed clean slab and the free adsorbate, so that a negative one means binding. It has no zero-point, thermal or spin–orbit term.", "method": "Plane-wave PAW DFT, with a dipole correction and Gaussian smearing of 0.2 eV, extrapolated to none. r²SCAN+rVV10 relaxed the slabs at a cutoff of 570 eV with a shifted 2×2 mesh, and their energies are single points with a Γ-centred 3×3 mesh. rev-vdW-DF2 and vdW-DF2 each relaxed the lowest structure and its references again, with no search of its own (so a looser form may be lower in it) and with the slab scaled to its own lattice, at 510 eV (570 for vdW-DF2). The free adsorbate is in a box, at Γ with 0.01 eV of smearing, relaxed from a conformer that the learned potential OrbMol chose. The DFT code's cutoffs are the middle of a smooth edge, and its single points have its search for lower electronic states. The slab's runs have no spin, though r²SCAN+rVV10 would lower the clean one's free energy at this smearing by 0.04 eV by making it magnetic, which is probably an artefact.", "slab": "The slab was cut from the bulk crystal, with 4 atomic layers. The lowest 2 are held at the bulk's places. Its cell has 32 Ru and 32 Al, and one adsorbate on one side, which is 1.00 per nm².", "search": "The learned potential PET-MAD with D3 and another learned potential proposed poses from 240 starts and 64 further moves. DFT took a few steps in 13 trials, and went on to relax 5. The search was for the whole molecule, and didn't look for its reactions, whose products may lie much lower. Starts were put in contact, so a barrier may lie between the gas and a structure here.", "known_errors": "Against 16 measured energies of NH₃ and small organic molecules on Cu, Ag, Au and Pt, r²SCAN+rVV10 failed our check. It missed them by 0.22 eV on average (31% of their mean), always binding too strongly, and changes between like cases by 0.22 eV (42%). The other methods' errors in the energies were 11% in rev-vdW-DF2, 34% in vdW-DF2 and 55% in RPBE (4 cases). None of those adsorbates had W. Against the RPA on its own structures, on Cu, Ru, Mo and TiN, r²SCAN+rVV10 bound molecules more strongly by 0.42 eV on average (44%, in 38 cases), and atoms and radicals by 0.45 eV (12%, in 17). rev-vdW-DF2 did so by 21% and 13%. In 70 random cases, two searches that were at least as thorough as this one differed by over 0.05 eV in five (by up to 1.2 eV, or about 50%), and in a sixth only one of them found a minimum with the molecule whole. So a lower structure is missed in a few per cent or more. In 25 cases, 1.3 to 2 times the area moved the energy by 0.02 eV on average (1%), and 0.19 at most. On ten metallic faces two more held layers moved CO's and O's energies by 0.06 eV on average (2%), and by 0.13 at most.", "adsorption_energy_eV": {"r²SCAN+rVV10": -3.75, "rev-vdW-DF2": -3.13, "vdW-DF2": null}, "why_null": {"vdW-DF2": "It didn't keep this form in that functional. It is split into C5O5W (bonded to the surface's Al and Ru) and CO (bonded to the surface's Ru). Within the adsorbate 1 W–C bond opened."}, "agreement": "The 2 functionals agree on the sign. They span 0.62 eV, or 17% of r²SCAN+rVV10's value.", "lower_product_from_another_start": {"about": "So in r²SCAN+rVV10 the whole adsorbate is at best metastable. The barrier to this wasn't calculated and may be high, and other products may lie lower.", "binding": "It is split into C4O4W (bonded to the surface's Al and Ru) and 2 × CO (bonded to the surface's Ru). Within the adsorbate 2 W–C bonds opened.", "energy_from_the_same_zero_eV": {"r²SCAN+rVV10": -5.06, "rev-vdW-DF2": -4.41, "vdW-DF2": -2.44}}, "log10_of_the_desorption_rate_per_s": {"about": "Only an estimate, which takes the binding energy for the barrier. Its prefactor of 1e16 per second is assumed, and could be off by two or three powers of ten. Each 0.1 eV of error in the energy is about another, and r²SCAN+rVV10 mostly binds too strongly, so the true rate is probably higher, and may lie outside the range. A reaction may come first.", "150 °C": {"r²SCAN+rVV10": -29, "range_over_the_functionals": [-29, -21]}, "300 °C": {"r²SCAN+rVV10": -17, "range_over_the_functionals": [-17, -12]}}, "in_r²SCAN+rVV10": {"geometry": {"about": "A bond here is a distance within 0.4 Å of the sum of two covalent radii, or 0.3 Å with H.", "binding": "3 of its C are each bonded to 1 Al and 2 Ru of the surface; its W is bonded to 2 Al of the surface; 4 of its O are each bonded to 1 Ru of the surface.", "bonds_to_the_surface": {"adsorbate C (which had bonds to 1 O and 1 W) to surface Ru": {"ang": [1.96, 2.01, 2.15, 2.18, 2.27, 2.29], "bond_index_ICOBI": [0.74, 0.65, 0.36, 0.41, 0.26, 0.37]}, "adsorbate W (which had bonds to 6 C) to surface Al": {"ang": [2.82, 2.86], "bond_index_ICOBI": [0.18, 0.14]}, "adsorbate O (which had bonds to 1 C) to surface Ru": {"ang": [2.17, 2.17, 2.19, 2.39], "bond_index_ICOBI": [0.34, 0.3, 0.3, 0.14]}, "adsorbate C (which had bonds to 1 O and 1 W) to surface Al": {"ang": [2.28, 2.35, 2.36], "bond_index_ICOBI": [0.36, 0.3, 0.3]}}, "height_of_its_lowest_C_over_the_outermost_Al_and_Ru_ang": 1.53, "its_most_changed_bonds_free_and_adsorbed_ang": {"W–C": [[2.048, 2.287], [2.048, 2.284], [2.048, 2.206], [2.048, 1.997]], "C–O": [[1.142, 1.241], [1.142, 1.239], [1.142, 1.233], [1.142, 1.177]]}, "largest_move_in_the_slab_but_for_H_ang": {"Ru": 0.24}, "shortest_distance_to_its_periodic_images_ang": 4.34}, "parts_of_the_energy_eV": {"straining_the_slab": 0.54, "straining_the_adsorbate": 4.57, "between_its_periodic_images_without_the_slab": -0.01, "joining_the_two_in_those_shapes": -8.85}, "rVV10's_term_within_the_whole_eV": -0.96, "bader_charges_e": {"net_on_the_adsorbate's_atoms": -2.33, "at_its_closest_bonds_before_and_after": {"adsorbate W (which had bonds to 6 C)": [1.63, 1.34], "adsorbate O (which had bonds to 1 C)": [-1.17, -1.12], "surface Ru": [-1.84, -1.34], "adsorbate C (which had bonds to 1 O and 1 W)": [0.9, 0.23]}}, "dipole_of_the_free_adsorbate_debye": 0.0, "work_function_clean_and_covered_eV": [4.82, 5.35], "d_band_centre_of_the_clean_site_from_the_fermi_level_eV": {"Ru": -0.92}, "other_relaxed_structures": [{"binding": "2 of its C are each bonded to 2 Ru of the surface; 1 of its C is bonded to 1 Al and 2 Ru of the surface; its W is bonded to 1 Al of the surface; 2 of its O are each bonded to 1 Ru of the surface; 1 of its O is bonded to 1 Al and 1 Ru of the surface.", "closest_bonds": ["adsorbate C (which had bonds to 1 O and 1 W) to surface Ru, 1.96 Å", "adsorbate C (which had bonds to 1 O and 1 W) to surface Ru, 2.02 Å"], "energy_from_the_same_zero_eV": -3.31}], "structure": {"about": "In Å, from the slab's nearest atom, with z along the outward normal.", "cell_ang": [[11.907, 0.0, 0.0], [-5.954, 8.42, 0.0], [0.0, 0.0, 27.0]], "adsorbate": ["W 0.09 2.13 2.15", "C -1.53 3.51 1.57", "O -2.43 4.16 2.12", "C 0.35 3.42 3.69", "O 0.46 4.12 4.58", "C 1.52 3.74 1.41", "O 2.47 4.24 2.04", "C -0.58 1.12 3.77", "O -0.90 0.59 4.73", "C -1.28 0.45 1.41", "O -2.28 -0.01 1.99", "C 1.75 1.02 2.25", "O 2.74 0.38 2.29"], "nearest_atoms_of_the_slab": ["Ru 0.00 0.00 0.00", "Ru 0.07 4.22 0.10", "Ru 3.00 4.23 -0.08", "Ru -2.85 4.23 -0.01", "Ru -2.92 -0.02 -0.09", "Al -1.48 2.12 -0.24", "Al 1.57 2.06 -0.24", "Ru 3.01 -0.02 -0.05", "Al -1.41 -2.15 -0.19", "Al 1.51 6.37 -0.18", "Al -1.41 6.37 -0.18", "Al 4.51 2.13 -0.18", "Al -4.40 2.12 -0.17", "Al -1.44 -0.02 -2.21", "Al 1.53 4.22 -2.22", "Al 1.53 -2.11 -0.15", "Al -1.44 4.22 -2.23"]}}, "as_the_other_functionals_relaxed_it": {"rev-vdW-DF2": {"lattice_longer_by_percent": 0.5, "binding": "1 of its C is bonded to 2 Ru of the surface; 2 of its C are each bonded to 1 Al and 2 Ru of the surface; its W is bonded to 2 Al of the surface; 3 of its O are each bonded to 1 Ru of the surface.", "bond_from_its_C_to_Ru_ang": 1.96}}, "orbital_levels_from_the_vacuum_eV": {"about": "An empty level within 1.2 eV of the vacuum is left out.", "r²SCAN+rVV10": {"free_adsorbate": {"highest_filled": -6.6, "lowest_empty": -2.74}}}, "runs_below": "They are those on the slab with its adsorbate, and any that ran out of memory. The references' had like inputs, and are left out with their warnings. The first steps were stopped after six on purpose, which the DFT code can call a failure.", "run_times": ["relaxations with a learned potential, and not DFT (77 atoms): 44 s on one shared H100.", "search for poses with the learned potential PET-MAD-S 1.6.0 and D3 (77 atoms): 783 s on 16 vCPUs (AMD EPYC).", "r²SCAN+rVV10 first steps from several poses in the DFT code, 4 runs (77 atoms): 455 to 637 s each on 8 vCPUs (AMD EPYC, Intel Xeon).", "r²SCAN+rVV10 relaxation, 5 runs (77 atoms): 180 to 881 s each on 8 vCPUs (AMD EPYC, Intel Xeon).", "r²SCAN+rVV10 single point, 3 runs (77 atoms): 281 to 984 s each on 8 vCPUs (AMD EPYC, Intel Xeon).", "rev-vdW-DF2 relaxation, 2 runs (77 atoms): 91 to 264 s each on 8 vCPUs (AMD EPYC, Intel Xeon).", "rev-vdW-DF2 single point, 2 runs (77 atoms): 66 to 81 s each on 8 vCPUs (AMD EPYC, Intel Xeon).", "vdW-DF2 relaxation, 2 runs (77 atoms): 1,168 to 1,658 s each on 8 vCPUs (Intel Xeon).", "vdW-DF2 single point, 2 runs (77 atoms): 64 to 88 s each on 8 vCPUs (AMD EPYC)."]}